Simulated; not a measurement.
{"material": "amorphous Zr₃₇Hf₂₇Ti₁₉La₁₇ oxide", "nominal_atomic_percent": {"Hf": 9.26, "La": 5.83, "O": 65.69, "Ti": 6.52, "Zr": 12.69}, "how_its_cells_were_made": "The learned potential PET-MAD-S 1.6 cooled 6 melts of about 102 atoms (starting temperature 4300 to 4500 K) at 94 to 99 K/ps, with its pressure corrected to DFT's, to 45% of their starting temperature, and then to 300 K in a few ps. VASP, in r²SCAN+rVV10 without spin, then relaxed each glass's atoms and volume at 0 K. Springs kept the hot anions from pairing. So fast a quench leaves more disorder than a real glass has, and the composition may really crystallise or unmix.", "cell": "Number 3 of 6. One cell's values scatter about the glass's.", "atoms_in_the_cell": {"Hf": 9, "La": 6, "O": 67, "Ti": 7, "Zr": 13}, "structure": {"method": "A learned potential's quench, last relaxed in r²SCAN+rVV10 by our DFT code.", "cubic_cell_side_angstrom": 10.919, "positions_angstrom": {"Hf": [[2.01, 5.61, 10.33], [7.48, 8.76, 3.44], [4.29, 1.93, 5.45], [8.79, 1.88, 6.11], [2.88, 4.39, 7.06], [0.12, 2.4, 1.0], [3.6, 10.62, 7.77], [5.92, 10.76, 0.05], [8.57, 5.75, 5.28]], "La": [[4.06, 9.04, 4.05], [0.57, 3.51, 4.71], [0.8, 8.51, 8.67], [9.55, 5.8, 1.19], [10.83, 10.25, 4.44], [10.22, 4.28, 8.29]], "O": [[10.39, 9.9, 9.91], [2.55, 10.7, 3.34], [1.93, 7.67, 10.73], [7.76, 7.15, 2.03], [2.27, 5.72, 3.94], [8.74, 10.75, 5.54], [1.56, 10.7, 8.16], [5.06, 1.79, 0.1], [3.26, 7.85, 2.03], [1.48, 1.22, 10.78], [1.23, 3.56, 2.49], [0.51, 8.41, 6.25], [7.75, 4.79, 3.5], [6.68, 5.38, 5.9], [3.75, 6.16, 6.85], [7.59, 0.82, 7.56], [4.77, 1.55, 3.62], [7.02, 1.97, 2.02], [6.25, 9.37, 1.74], [2.92, 3.38, 5.32], [3.34, 8.92, 8.95], [9.12, 9.81, 2.78], [1.12, 8.24, 3.58], [1.25, 9.68, 1.13], [10.4, 7.97, 1.23], [5.8, 8.61, 10.15], [5.74, 7.39, 3.72], [0.32, 0.76, 2.18], [1.01, 3.75, 10.59], [6.16, 6.07, 8.58], [3.71, 1.62, 8.7], [10.06, 1.52, 8.06], [3.92, 10.31, 0.68], [3.26, 4.29, 9.11], [3.86, 6.59, 9.72], [1.37, 3.02, 7.69], [5.41, 10.74, 9.02], [10.35, 5.82, 4.21], [9.3, 3.4, 1.69], [5.51, 6.72, 0.83], [0.57, 6.09, 9.1], [9.53, 3.89, 5.97], [7.97, 9.89, 0.01], [4.95, 3.32, 6.97], [7.28, 1.26, 9.99], [6.09, 3.61, 9.43], [8.28, 7.16, 10.3], [3.08, 1.99, 1.58], [8.55, 9.33, 8.02], [7.68, 3.26, 7.54], [2.74, 0.86, 6.21], [8.39, 7.72, 4.88], [3.89, 9.03, 6.46], [6.36, 8.28, 7.2], [6.27, 9.86, 4.6], [5.3, 0.58, 6.64], [8.98, 6.23, 7.3], [1.29, 5.9, 1.39], [4.5, 4.48, 2.98], [8.89, 4.31, 10.23], [3.55, 4.43, 0.63], [9.48, 2.09, 4.02], [6.39, 4.28, 1.03], [1.16, 5.29, 6.42], [7.14, 2.38, 4.94], [0.11, 1.33, 5.74], [9.55, 1.28, 0.11]], "Ti": [[8.01, 2.83, 3.39], [2.35, 0.23, 1.66], [7.11, 8.15, 0.48], [1.28, 7.9, 1.72], [0.99, 1.29, 7.33], [2.53, 4.84, 2.45], [6.39, 4.49, 7.39]], "Zr": [[8.92, 0.16, 9.18], [4.54, 7.59, 7.87], [6.07, 5.81, 2.68], [0.89, 6.85, 5.09], [2.95, 2.48, 10.35], [7.8, 2.92, 0.19], [7.85, 7.46, 8.35], [4.97, 2.67, 2.02], [5.19, 5.13, 10.35], [5.88, 1.78, 8.44], [10.12, 10.16, 1.01], [7.05, 10.09, 6.45], [3.9, 8.26, 0.17]]}}, "density": {"method": "The volume that VASP's r²SCAN+rVV10 gave after the learned potential's quench.", "known_error": "It was 4% from the measured density (root mean square) in 45 oxide glasses and dense films.", "g_per_cm3": 6.42}, "thermal_conductivity": {"method": "Calculated by the harmonic theory of Allen and Feldman, in r²SCAN+rVV10 without spin, by our plane-wave PAW DFT code. That relaxed the cell's atoms again at its volume, to 0.003 eV/Å, and found its force constants by perturbation theory, at 500 eV and Γ. They were interpolated to 4×4×4 wavevectors, with the long-ranged forces of the Born charges. A mode's diffusivity sums its couplings to the others by the heat flux, and we gave that sum's delta function a Gaussian's standard deviation of 1.1 meV, which is four spacings of the lower half of the modes. The modes have Bose–Einstein statistics, and the structure is frozen at every temperature. Anharmonicity, the long free paths of sound waves, any electrons' heat and a film's interfaces are left out.", "known_error": "It usually reads low, and it failed its check on films. For about 55 bulk oxide glasses at room temperature, it gave a median 0.8 of the measured value, and 0.65 to 1.1 for eight in ten. About a quarter of those were measured as diffusivities, which we multiplied by our own heat capacities. For 19 oxide and nitride films the median was 0.8 too, but that range was 0.5 to 1.6, and it predicted the changes between one laboratory's films no better than assuming none. In–Zn and In–Ga–Zn oxides read 0.45 to 0.75, and no oxide of Hf or Zr could be checked. Other temperatures are nearly unchecked, and the cold values can be much lower still, as Si₃N₄'s was at 100 K.", "at_300_k_w_per_m_k": 0.869, "along_x_y_and_z_at_300_k_w_per_m_k": [0.827, 0.948, 0.832], "by_temperature_w_per_m_k": {"100 K": 0.415, "150 K": 0.586, "200 K": 0.713, "250 K": 0.804, "300 K": 0.869, "400 K": 0.949, "500 K": 0.994, "600 K": 1.02}}, "dielectric_response": {"method": "Perturbation theory in r²SCAN+rVV10 by our DFT code, on a shifted 2×2×2 mesh, with the ions' part from the harmonic modes at Γ. One soft mode can dominate that part in a cell.", "known_error": "These weren't themselves checked against measurements. In 356 oxide cells both constants were a median 2% above those of a method in VASP, whose static constant erred by about 25% against measured oxides. That one was 1.6 to 1.8 times too high for five of nine films with much La or Zr, and only 0.4 to 0.6 of the four highest measured constants, those of Nb₂O₅, SrTa₂O₆, LaLuO₃ and a bismuth borate.", "electronic_dielectric_constant": 4.64, "static_dielectric_constant": 24.6, "mean_born_charges_e": {"Hf": 5.05, "La": 4.46, "O": -2.54, "Ti": 4.63, "Zr": 5.02}}, "run_times": ["r²SCAN+rVV10 relaxation, perturbation theory with a field and Allen–Feldman sums in our DFT code (102 atoms): 670 s on 16 vCPUs (AMD EPYC)."]}